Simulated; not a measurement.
{"formula": "Tb6Ni2Sn", "space_group": "Immm", "property": "orbital make-up of the electronic states", "method": {"name": "r²SCAN, with Löwdin's projections of the states", "program": "our DFT code", "known_error": "In our tests on 61 crystals, our DFT code and VASP agreed within 0.05 eV on a centre and 1 point on a share nine times in ten, but another choice of orbitals often changes a share by 10 to 60% of itself, and typically moves a centre by 0.1 eV, or by 0.3 for an early metal's d and 0.7 for a metal's p."}, "notes": ["Our DFT code projects the states on free atoms' orbitals, made orthogonal by Löwdin's method, and our own script averages over energy, so counts and shares are approximate.", "A shell's centre is the mean energy of the middle 80% of its filled states, over all its element's atoms, and its marks are the means around their 10% and 90% points. Its count includes its share of the bonds, so a formally empty shell has one too.", "Energies are from the Fermi level, and states are counted down to −12 eV, or −17 for Tb 5d, Sn 5s and Sn 5p. A shell may have gaps between its marks, so its centre is a mean and needn't be a level. Weight in a distant band can pull a mark far out, and the centre too.", "Densities of states are of both spins, and are converged to about 5%, except beside narrow peaks and in dips. Those at the Fermi level are averaged over about 0.1 eV, so beside a steep edge they take in its tail.", "The rest of the states lies in shells that aren't named, such as most elements' outer s, or in no orbital, as between the atoms. Most metals' empty p shells aren't projected on, so their neighbours' counts and shares take in part of that weight.", "The d shell of Tb is wide enough to take in part of the neighbours' states, so its weight in the filled states and at the Fermi level can be too high.", "These states are calculated without spin–orbit coupling, which would split Sn 5p.", "The remaining notes are on the crystal's structure and ground state.", "Tb is calculated as trivalent, with its 4f electrons held in the core, so their moment and levels are left out. Its PAW file is pslibrary's, regenerated with an added f projector that was set by agreement with VASP.", "The ground state's values with spin–orbit coupling are our DFT code's without it, plus the changes that VASP finds in r²SCAN, since our DFT code can't add it with our PAW files that hold 4f electrons in the core."], "values": {"filled_shells": {"Tb 5d": {"electrons_per_atom": 2.1, "centre_eV": -1.66, "lower_mark_eV": -3.5, "upper_mark_eV": -0.2}, "Ni 3d": {"electrons_per_atom": 8.8, "centre_eV": -2.12, "lower_mark_eV": -2.7, "upper_mark_eV": -1.3}, "Sn 5s": {"electrons_per_atom": 1.4, "centre_eV": -7.76, "lower_mark_eV": -8.1, "upper_mark_eV": -5.5}, "Sn 5p": {"electrons_per_atom": 3.1, "centre_eV": -2.4, "lower_mark_eV": -3.7, "upper_mark_eV": -1.0}}, "states_at_the_fermi_level_per_eV_per_atom": 0.85, "mean_states_per_eV_per_atom_in_ranges_from_the_fermi_level": {"−1.5 to 0 eV": 0.76, "−0.3 to 0 eV": 0.86, "0 to 0.3 eV": 0.85, "0 to 1.5 eV": 1.16}, "shares_at_the_fermi_level_percent": {"Tb 5d": 70, "Ni 3d": 11, "Sn 5p": 4, "the rest": 15}, "states_at_the_fermi_level_per_eV_per_atom_of_its_element": {"Tb 5d": 0.89, "Ni 3d": 0.41, "Sn 5s": 0.034, "Sn 5p": 0.29}}, "structure": {"cell": {"a": 9.289, "b": 9.79, "c": 10.123}, "sites": [["Tb", "8l", 0, 0.2947, 0.229], ["Tb", "8m", 0.1909, 0, 0.1743], ["Tb", "8n", 0.2948, 0.3192, 0], ["Ni", "4g", 0, 0.1438, 0], ["Ni", "4i", 0, 0, 0.3759], ["Sn", "2b", 0, 0.5, 0.5], ["Sn", "2d", 0.5, 0, 0.5]], "relaxed_in": "r²SCAN", "starting_structure": "a calculated one from the Materials Project"}, "ground_state": {"method": "r²SCAN", "program": "our DFT code", "energy_above_hull_meV_per_atom": 39, "magnetic_order_without_4f_moments": "none"}, "notes_on_the_results": {"notes": ["Within 1.5 eV of the Fermi level the density of states, per eV and atom and averaged over about 0.1 eV, is highest (1.66) at +1.05 eV. Within 1.5 eV of the Fermi level it is lowest (0.56) at −0.75 eV."]}, "run_times": {"this_property": ["Our DFT code, r²SCAN single point with density of states (18 atoms, 6×6×6 k-mesh, 10×10×10 k-mesh for the density of states): 1.9 min on 16 vCPUs (AMD EPYC)."]}}